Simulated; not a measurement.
{"series": "On surfaces of AlF₃, a metal atom takes 3 Br in exchange for the surface's halide", "what_changes": "the face or the site", "about": "These values are gathered from the members' own records, and the series may have further members that aren't given here. A pair of members is compared in the methods that have both. The methods disagree on it if two put it in opposite orders, each by more than any stated margin, and it's otherwise too close to tell if one is within that margin. Signs are counted likewise. A percentage is null where the mean size is within the margin. Agreement between methods doesn't show that they're right.", "quantities": [{"quantity": "the energy to take up the last ligand from its acid, in eV", "methods_and_checks": ["A model of a step in thermal atomic layer etching. Materials and reagents are varied systematically, so this pair needn't be a known or workable etch. Each value is the energy of its equation's right side less the left, so a large positive one is a very unfavourable step. What isn't in square brackets is a gas. Each gas is the one written molecule, though some would condense or form dimers, as those of Al and Ga do strongly. Plane-wave PAW DFT, with no zero-point terms. Learned potentials proposed the structures, r²SCAN+rVV10 converged them, and any other method is a single point on those. RPBE has no dispersion term, so can put a state that dispersion binds, as it does a large adsorbed molecule, far too high. This sort missed our check against the temperatures at which chlorosilanes and TiCl₄ begin to etch fluoride powders, which tests only an order. Over 17 cases, the energy of an atom's whole removal from one flat face in r²SCAN+rVV10 put 28 of 38 like pairs (74%) in the measured order, where the mark was 75% and chance gives 50%. Those cases rest on seven slabs, and no other ligand or sort of surface was tested. With two or more ligands on the atom, one search alone can miss a far lower form. "], "members": [{"member": "amorphous AlF₃", "note": "[Al with 2 Br] + HBr → [Al with 3 Br] + HF. By a learned potential, the surface with 3 Br on its Al atom and 3 F fewer is metastable by about 0.8 eV. Its own record lists a doubt.", "r²SCAN+rVV10": 1.18, "HSE06-D3(BJ)": 0.94, "rev-vdW-DF2": 1.12, "RPBE": 1.27, "ωB97M-V": 1.11}, {"member": "α-AlF₃(01-12) at its fivefold site", "note": "[Al with 2 Br] + HBr → [Al with 3 Br] + HF. With 3 Br, the Al atom has moved 2.8 Å from its site, and is already partly removed. By a learned potential, the surface with 3 Br on its Al atom and 3 F fewer is metastable by about 1.9 eV.", "r²SCAN+rVV10": 1.92, "HSE06-D3(BJ)": 1.49, "rev-vdW-DF2": 1.55, "RPBE": 0.71, "ωB97M-V": 1.82}, {"member": "α-AlF₃(01-12) at its sixfold site", "note": "[Al with 2 Br] + HBr → [Al with 3 Br] + HF. With 3 Br, 1 Br lies under the surface, and no way there was calculated. So that state's energy isn't that of binding on top. By a learned potential, the surface with 3 Br on its Al atom and 3 F fewer is metastable by about 1.5 eV.", "r²SCAN+rVV10": 1.9, "HSE06-D3(BJ)": 1.53, "rev-vdW-DF2": 1.68, "RPBE": 1.52, "ωB97M-V": 1.75}, {"member": "α-AlF₃(01-12) with one added AlF₃ unit", "note": "[Al with 2 Br] + HBr → [Al with 3 Br] + HF. With 2 Br, the Al atom has moved 3.3 Å from its site. With 3 Br, the Al atom has moved 3.1 Å from its site. By a learned potential, the surface with 2 Br on its Al atom and 2 F fewer is metastable by about 0.3 eV.", "r²SCAN+rVV10": 0.53, "HSE06-D3(BJ)": 0.31, "rev-vdW-DF2": 0.49, "RPBE": 0.56, "ωB97M-V": 0.48}, {"member": "α-AlF₃(11-20)", "note": "[Al with 2 Br] + HBr → [Al with 3 Br] + HF. With 2 Br, a ligand is mainly bonded to a neighbouring Al atom. With 3 Br, a ligand is mainly bonded to a neighbouring Al atom. By a learned potential, the surface with 3 Br on its Al atom and 3 F fewer is metastable by about 0.9 eV.", "r²SCAN+rVV10": 0.65, "HSE06-D3(BJ)": 0.43, "rev-vdW-DF2": 0.63, "RPBE": 0.76, "ωB97M-V": 0.58}], "agreement": {"margin": 0.03, "all methods but RPBE": {"on_each_member's_sign": {"agree": 5, "disagree": 0}, "on_each_pair's_order": {"agree": 9, "disagree": 1}}, "all methods": {"on_each_member's_sign": {"agree": 5, "disagree": 0}, "on_each_pair's_order": {"agree": 7, "disagree": 3}}, "HSE06-D3(BJ) against r²SCAN+rVV10": {"on_each_member's_sign": {"agree": 5, "disagree": 0}, "on_each_pair's_order": {"agree": 9, "disagree": 0, "too_close_to_tell": 1}, "mean_difference": -0.296, "mean_absolute_difference_as_percent_of_the_mean_size": 23.9, "mean_absolute_difference_in_changes_between_members_as_percent_of_their_mean_size": 14.1}, "rev-vdW-DF2 against r²SCAN+rVV10": {"on_each_member's_sign": {"agree": 5, "disagree": 0}, "on_each_pair's_order": {"agree": 9, "disagree": 0, "too_close_to_tell": 1}, "mean_difference": -0.142, "mean_absolute_difference_as_percent_of_the_mean_size": 11.5, "mean_absolute_difference_in_changes_between_members_as_percent_of_their_mean_size": 21.8}, "ωB97M-V against r²SCAN+rVV10": {"on_each_member's_sign": {"agree": 5, "disagree": 0}, "on_each_pair's_order": {"agree": 9, "disagree": 0, "too_close_to_tell": 1}, "mean_difference": -0.088, "mean_absolute_difference_as_percent_of_the_mean_size": 7.1, "mean_absolute_difference_in_changes_between_members_as_percent_of_their_mean_size": 5.7}, "RPBE against r²SCAN+rVV10": {"on_each_member's_sign": {"agree": 5, "disagree": 0}, "on_each_pair's_order": {"agree": 7, "disagree": 2, "too_close_to_tell": 1}, "mean_difference": -0.272, "mean_absolute_difference_as_percent_of_the_mean_size": 29.4, "mean_absolute_difference_in_changes_between_members_as_percent_of_their_mean_size": 77.2}}}, {"quantity": "the energy for the atom to leave with its ligands, in eV", "methods_and_checks": ["A model of a step in thermal atomic layer etching. Materials and reagents are varied systematically, so this pair needn't be a known or workable etch. Each value is the energy of its equation's right side less the left, so a large positive one is a very unfavourable step. What isn't in square brackets is a gas. Each gas is the one written molecule, though some would condense or form dimers, as those of Al and Ga do strongly. Plane-wave PAW DFT, with no zero-point terms. Learned potentials proposed the structures, r²SCAN+rVV10 converged them, and any other method is a single point on those. RPBE has no dispersion term, so can put a state that dispersion binds, as it does a large adsorbed molecule, far too high. This sort missed our check against the temperatures at which chlorosilanes and TiCl₄ begin to etch fluoride powders, which tests only an order. Over 17 cases, the energy of an atom's whole removal from one flat face in r²SCAN+rVV10 put 28 of 38 like pairs (74%) in the measured order, where the mark was 75% and chance gives 50%. Those cases rest on seven slabs, and no other ligand or sort of surface was tested. With two or more ligands on the atom, one search alone can miss a far lower form. "], "members": [{"member": "amorphous AlF₃", "note": "[Al with 3 Br] → [vacancy] + AlBr₃. By a learned potential, the surface with 3 Br on its Al atom and 3 F fewer is metastable by about 0.8 eV. Its own record lists a doubt.", "r²SCAN+rVV10": 2.99, "HSE06-D3(BJ)": 2.83, "rev-vdW-DF2": 2.45, "RPBE": 0.84, "ωB97M-V": 2.95}, {"member": "α-AlF₃(01-12) at its fivefold site", "note": "[Al with 3 Br] → [vacancy] + AlBr₃. With 3 Br, the Al atom has moved 2.8 Å from its site, and is already partly removed. By a learned potential, the surface with 3 Br on its Al atom and 3 F fewer is metastable by about 1.9 eV. In r²SCAN+rVV10 the vacancy can heal by 0.7 eV.", "r²SCAN+rVV10": 2.82, "HSE06-D3(BJ)": 2.71, "rev-vdW-DF2": 2.32, "RPBE": 0.97, "ωB97M-V": 2.78}, {"member": "α-AlF₃(01-12) at its sixfold site", "note": "[Al with 3 Br] → [vacancy] + AlBr₃. With 3 Br, 1 Br lies under the surface, and no way there was calculated. So that state's energy isn't that of binding on top. By a learned potential, the surface with 3 Br on its Al atom and 3 F fewer is metastable by about 1.5 eV. In r²SCAN+rVV10 the vacancy can heal by 0.8 eV.", "r²SCAN+rVV10": 3.24, "HSE06-D3(BJ)": 3.16, "rev-vdW-DF2": 2.58, "RPBE": 0.69, "ωB97M-V": 3.25}, {"member": "α-AlF₃(01-12) with one added AlF₃ unit", "note": "[Al with 3 Br] → [vacancy] + AlBr₃. With 3 Br, the Al atom has moved 3.1 Å from its site.", "r²SCAN+rVV10": 2.81, "HSE06-D3(BJ)": 2.7, "rev-vdW-DF2": 2.31, "RPBE": 0.94, "ωB97M-V": 2.76}, {"member": "α-AlF₃(11-20)", "note": "[Al with 3 Br] → [vacancy] + AlBr₃. With 3 Br, a ligand is mainly bonded to a neighbouring Al atom. By a learned potential, the surface with 3 Br on its Al atom and 3 F fewer is metastable by about 0.9 eV. In r²SCAN+rVV10 the vacancy can heal by 0.9 eV.", "r²SCAN+rVV10": 3.24, "HSE06-D3(BJ)": 3.03, "rev-vdW-DF2": 2.52, "RPBE": 0.59, "ωB97M-V": 3.14}], "agreement": {"margin": 0.03, "all methods but RPBE": {"on_each_member's_sign": {"agree": 5, "disagree": 0}, "on_each_pair's_order": {"agree": 8, "disagree": 0, "too_close_to_tell": 2}}, "all methods": {"on_each_member's_sign": {"agree": 5, "disagree": 0}, "on_each_pair's_order": {"agree": 0, "disagree": 8, "too_close_to_tell": 2}}, "HSE06-D3(BJ) against r²SCAN+rVV10": {"on_each_member's_sign": {"agree": 5, "disagree": 0}, "on_each_pair's_order": {"agree": 8, "disagree": 0, "too_close_to_tell": 2}, "mean_difference": -0.134, "mean_absolute_difference_as_percent_of_the_mean_size": 4.4, "mean_absolute_difference_in_changes_between_members_as_percent_of_their_mean_size": 24.2}, "rev-vdW-DF2 against r²SCAN+rVV10": {"on_each_member's_sign": {"agree": 5, "disagree": 0}, "on_each_pair's_order": {"agree": 8, "disagree": 0, "too_close_to_tell": 2}, "mean_difference": -0.584, "mean_absolute_difference_as_percent_of_the_mean_size": 19.3, "mean_absolute_difference_in_changes_between_members_as_percent_of_their_mean_size": 46.9}, "ωB97M-V against r²SCAN+rVV10": {"on_each_member's_sign": {"agree": 5, "disagree": 0}, "on_each_pair's_order": {"agree": 8, "disagree": 0, "too_close_to_tell": 2}, "mean_difference": -0.044, "mean_absolute_difference_as_percent_of_the_mean_size": 1.6, "mean_absolute_difference_in_changes_between_members_as_percent_of_their_mean_size": 18.0}, "RPBE against r²SCAN+rVV10": {"on_each_member's_sign": {"agree": 5, "disagree": 0}, "on_each_pair's_order": {"agree": 0, "disagree": 8, "too_close_to_tell": 2}, "mean_difference": -2.21, "mean_absolute_difference_as_percent_of_the_mean_size": 73.3, "mean_absolute_difference_in_changes_between_members_as_percent_of_their_mean_size": 178.1}}}, {"quantity": "the energy of the whole removal from this site, in eV", "methods_and_checks": ["A model of a step in thermal atomic layer etching. Materials and reagents are varied systematically, so this pair needn't be a known or workable etch. Each value is the energy of its equation's right side less the left, so a large positive one is a very unfavourable step. What isn't in square brackets is a gas. Each gas is the one written molecule, though some would condense or form dimers, as those of Al and Ga do strongly. Plane-wave PAW DFT, with no zero-point terms. Learned potentials proposed the structures, r²SCAN+rVV10 converged them, and any other method is a single point on those. RPBE has no dispersion term, so can put a state that dispersion binds, as it does a large adsorbed molecule, far too high. This sort missed our check against the temperatures at which chlorosilanes and TiCl₄ begin to etch fluoride powders, which tests only an order. Over 17 cases, the energy of an atom's whole removal from one flat face in r²SCAN+rVV10 put 28 of 38 like pairs (74%) in the measured order, where the mark was 75% and chance gives 50%. Those cases rest on seven slabs, and no other ligand or sort of surface was tested. With two or more ligands on the atom, one search alone can miss a far lower form. "], "members": [{"member": "amorphous AlF₃", "note": "[surface] + 3 HBr → [vacancy] + AlBr₃ + 3 HF. Its own record lists a doubt.", "r²SCAN+rVV10": 5.06, "HSE06-D3(BJ)": 4.32, "rev-vdW-DF2": 4.42, "RPBE": 3.02, "ωB97M-V": 4.85}, {"member": "α-AlF₃(01-12) at its fivefold site", "note": "[surface] + 3 HBr → [vacancy] + AlBr₃ + 3 HF. In r²SCAN+rVV10 the vacancy can heal by 0.7 eV.", "r²SCAN+rVV10": 6.36, "HSE06-D3(BJ)": 5.62, "rev-vdW-DF2": 5.49, "RPBE": 3.83, "ωB97M-V": 6.12}, {"member": "α-AlF₃(01-12) at its sixfold site", "note": "[surface] + 3 HBr → [vacancy] + AlBr₃ + 3 HF. In r²SCAN+rVV10 the vacancy can heal by 0.8 eV.", "r²SCAN+rVV10": 6.43, "HSE06-D3(BJ)": 5.69, "rev-vdW-DF2": 5.54, "RPBE": 3.91, "ωB97M-V": 6.18}, {"member": "α-AlF₃(01-12) with one added AlF₃ unit", "note": "[surface] + 3 HBr → [vacancy] + AlBr₃ + 3 HF.", "r²SCAN+rVV10": 4.18, "HSE06-D3(BJ)": 3.58, "rev-vdW-DF2": 3.58, "RPBE": 2.41, "ωB97M-V": 3.97}, {"member": "α-AlF₃(11-20)", "note": "[surface] + 3 HBr → [vacancy] + AlBr₃ + 3 HF. In r²SCAN+rVV10 the vacancy can heal by 0.9 eV.", "r²SCAN+rVV10": 4.95, "HSE06-D3(BJ)": 4.3, "rev-vdW-DF2": 4.25, "RPBE": 2.83, "ωB97M-V": 4.71}], "agreement": {"margin": 0.03, "all methods but RPBE": {"on_each_member's_sign": {"agree": 5, "disagree": 0}, "on_each_pair's_order": {"agree": 9, "disagree": 0, "too_close_to_tell": 1}}, "all methods": {"on_each_member's_sign": {"agree": 5, "disagree": 0}, "on_each_pair's_order": {"agree": 9, "disagree": 0, "too_close_to_tell": 1}}, "HSE06-D3(BJ) against r²SCAN+rVV10": {"on_each_member's_sign": {"agree": 5, "disagree": 0}, "on_each_pair's_order": {"agree": 9, "disagree": 0, "too_close_to_tell": 1}, "mean_difference": -0.694, "mean_absolute_difference_as_percent_of_the_mean_size": 12.9, "mean_absolute_difference_in_changes_between_members_as_percent_of_their_mean_size": 6.3}, "rev-vdW-DF2 against r²SCAN+rVV10": {"on_each_member's_sign": {"agree": 5, "disagree": 0}, "on_each_pair's_order": {"agree": 10, "disagree": 0}, "mean_difference": -0.74, "mean_absolute_difference_as_percent_of_the_mean_size": 13.7, "mean_absolute_difference_in_changes_between_members_as_percent_of_their_mean_size": 13.7}, "ωB97M-V against r²SCAN+rVV10": {"on_each_member's_sign": {"agree": 5, "disagree": 0}, "on_each_pair's_order": {"agree": 10, "disagree": 0}, "mean_difference": -0.23, "mean_absolute_difference_as_percent_of_the_mean_size": 4.3, "mean_absolute_difference_in_changes_between_members_as_percent_of_their_mean_size": 1.9}, "RPBE against r²SCAN+rVV10": {"on_each_member's_sign": {"agree": 5, "disagree": 0}, "on_each_pair's_order": {"agree": 10, "disagree": 0}, "mean_difference": -2.2, "mean_absolute_difference_as_percent_of_the_mean_size": 40.7, "mean_absolute_difference_in_changes_between_members_as_percent_of_their_mean_size": 33.8}}}, {"quantity": "the energy to take up the last ligand from another reagent, in eV", "methods_and_checks": ["A model of a step in thermal atomic layer etching. Materials and reagents are varied systematically, so this pair needn't be a known or workable etch. Each value is the energy of its equation's right side less the left, so a large positive one is a very unfavourable step. What isn't in square brackets is a gas. Each gas is the one written molecule, though some would condense or form dimers, as those of Al and Ga do strongly. Plane-wave PAW DFT, with no zero-point terms. Learned potentials proposed the structures, r²SCAN+rVV10 converged them, and any other method is a single point on those. RPBE has no dispersion term, so can put a state that dispersion binds, as it does a large adsorbed molecule, far too high. This sort missed our check against the temperatures at which chlorosilanes and TiCl₄ begin to etch fluoride powders, which tests only an order. Over 17 cases, the energy of an atom's whole removal from one flat face in r²SCAN+rVV10 put 28 of 38 like pairs (74%) in the measured order, where the mark was 75% and chance gives 50%. Those cases rest on seven slabs, and no other ligand or sort of surface was tested. With two or more ligands on the atom, one search alone can miss a far lower form. "], "members": [{"member": "amorphous AlF₃", "note": "[Al with 2 Br] + SiBr₄ → [Al with 3 Br] + SiFBr₃. By a learned potential, the surface with 3 Br on its Al atom and 3 F fewer is metastable by about 0.8 eV. Its own record lists a doubt.", "r²SCAN+rVV10": 0.63, "HSE06-D3(BJ)": 0.54, "rev-vdW-DF2": 0.64, "RPBE": 0.81, "ωB97M-V": 0.57}, {"member": "α-AlF₃(01-12) at its fivefold site", "note": "[Al with 2 Br] + SiBr₄ → [Al with 3 Br] + SiFBr₃. With 3 Br, the Al atom has moved 2.8 Å from its site, and is already partly removed. By a learned potential, the surface with 3 Br on its Al atom and 3 F fewer is metastable by about 1.9 eV.", "r²SCAN+rVV10": 1.37, "HSE06-D3(BJ)": 1.09, "rev-vdW-DF2": 1.06, "RPBE": 0.25, "ωB97M-V": 1.29}, {"member": "α-AlF₃(01-12) at its sixfold site", "note": "[Al with 2 Br] + SiBr₄ → [Al with 3 Br] + SiFBr₃. With 3 Br, 1 Br lies under the surface, and no way there was calculated. So that state's energy isn't that of binding on top. By a learned potential, the surface with 3 Br on its Al atom and 3 F fewer is metastable by about 1.5 eV.", "r²SCAN+rVV10": 1.35, "HSE06-D3(BJ)": 1.13, "rev-vdW-DF2": 1.2, "RPBE": 1.06, "ωB97M-V": 1.21}, {"member": "α-AlF₃(01-12) with one added AlF₃ unit", "note": "[Al with 2 Br] + SiBr₄ → [Al with 3 Br] + SiFBr₃. With 2 Br, the Al atom has moved 3.3 Å from its site. With 3 Br, the Al atom has moved 3.1 Å from its site. By a learned potential, the surface with 2 Br on its Al atom and 2 F fewer is metastable by about 0.3 eV.", "r²SCAN+rVV10": -0.02, "HSE06-D3(BJ)": -0.1, "rev-vdW-DF2": 0.01, "RPBE": 0.1, "ωB97M-V": -0.06}, {"member": "α-AlF₃(11-20)", "note": "[Al with 2 Br] + SiBr₄ → [Al with 3 Br] + SiFBr₃. With 2 Br, a ligand is mainly bonded to a neighbouring Al atom. With 3 Br, a ligand is mainly bonded to a neighbouring Al atom. By a learned potential, the surface with 3 Br on its Al atom and 3 F fewer is metastable by about 0.9 eV.", "r²SCAN+rVV10": 0.1, "HSE06-D3(BJ)": 0.03, "rev-vdW-DF2": 0.15, "RPBE": 0.31, "ωB97M-V": 0.04}], "agreement": {"margin": 0.03, "all methods but RPBE": {"on_each_member's_sign": {"agree": 3, "disagree": 0, "too_close_to_tell": 2}, "on_each_pair's_order": {"agree": 9, "disagree": 1}}, "all methods": {"on_each_member's_sign": {"agree": 3, "disagree": 1, "too_close_to_tell": 1}, "on_each_pair's_order": {"agree": 7, "disagree": 3}}, "HSE06-D3(BJ) against r²SCAN+rVV10": {"on_each_member's_sign": {"agree": 3, "disagree": 0, "too_close_to_tell": 2}, "on_each_pair's_order": {"agree": 9, "disagree": 0, "too_close_to_tell": 1}, "mean_difference": -0.148, "mean_absolute_difference_as_percent_of_the_mean_size": 21.3, "mean_absolute_difference_in_changes_between_members_as_percent_of_their_mean_size": 13.9}, "rev-vdW-DF2 against r²SCAN+rVV10": {"on_each_member's_sign": {"agree": 4, "disagree": 0, "too_close_to_tell": 1}, "on_each_pair's_order": {"agree": 9, "disagree": 0, "too_close_to_tell": 1}, "mean_difference": -0.074, "mean_absolute_difference_as_percent_of_the_mean_size": 15.9, "mean_absolute_difference_in_changes_between_members_as_percent_of_their_mean_size": 22.3}, "ωB97M-V against r²SCAN+rVV10": {"on_each_member's_sign": {"agree": 4, "disagree": 0, "too_close_to_tell": 1}, "on_each_pair's_order": {"agree": 9, "disagree": 0, "too_close_to_tell": 1}, "mean_difference": -0.076, "mean_absolute_difference_as_percent_of_the_mean_size": 11.0, "mean_absolute_difference_in_changes_between_members_as_percent_of_their_mean_size": 5.5}, "RPBE against r²SCAN+rVV10": {"on_each_member's_sign": {"agree": 4, "disagree": 0, "too_close_to_tell": 1}, "on_each_pair's_order": {"agree": 7, "disagree": 2, "too_close_to_tell": 1}, "mean_difference": -0.18, "mean_absolute_difference_as_percent_of_the_mean_size": 55.3, "mean_absolute_difference_in_changes_between_members_as_percent_of_their_mean_size": 77.7}}}, {"quantity": "the energy of the whole removal from this site by that reagent, in eV", "methods_and_checks": ["A model of a step in thermal atomic layer etching. Materials and reagents are varied systematically, so this pair needn't be a known or workable etch. Each value is the energy of its equation's right side less the left, so a large positive one is a very unfavourable step. What isn't in square brackets is a gas. Each gas is the one written molecule, though some would condense or form dimers, as those of Al and Ga do strongly. Plane-wave PAW DFT, with no zero-point terms. Learned potentials proposed the structures, r²SCAN+rVV10 converged them, and any other method is a single point on those. RPBE has no dispersion term, so can put a state that dispersion binds, as it does a large adsorbed molecule, far too high. This sort missed our check against the temperatures at which chlorosilanes and TiCl₄ begin to etch fluoride powders, which tests only an order. Over 17 cases, the energy of an atom's whole removal from one flat face in r²SCAN+rVV10 put 28 of 38 like pairs (74%) in the measured order, where the mark was 75% and chance gives 50%. Those cases rest on seven slabs, and no other ligand or sort of surface was tested. With two or more ligands on the atom, one search alone can miss a far lower form. "], "members": [{"member": "amorphous AlF₃", "note": "[surface] + 3 SiBr₄ → [vacancy] + AlBr₃ + 3 SiFBr₃. Its own record lists a doubt.", "r²SCAN+rVV10": 3.41, "HSE06-D3(BJ)": 3.11, "rev-vdW-DF2": 2.98, "RPBE": 1.65, "ωB97M-V": 3.25}, {"member": "α-AlF₃(01-12) at its fivefold site", "note": "[surface] + 3 SiBr₄ → [vacancy] + AlBr₃ + 3 SiFBr₃. In r²SCAN+rVV10 the vacancy can heal by 0.7 eV.", "r²SCAN+rVV10": 4.72, "HSE06-D3(BJ)": 4.41, "rev-vdW-DF2": 4.05, "RPBE": 2.46, "ωB97M-V": 4.51}, {"member": "α-AlF₃(01-12) at its sixfold site", "note": "[surface] + 3 SiBr₄ → [vacancy] + AlBr₃ + 3 SiFBr₃. In r²SCAN+rVV10 the vacancy can heal by 0.8 eV.", "r²SCAN+rVV10": 4.78, "HSE06-D3(BJ)": 4.48, "rev-vdW-DF2": 4.1, "RPBE": 2.54, "ωB97M-V": 4.57}, {"member": "α-AlF₃(01-12) with one added AlF₃ unit", "note": "[surface] + 3 SiBr₄ → [vacancy] + AlBr₃ + 3 SiFBr₃.", "r²SCAN+rVV10": 2.53, "HSE06-D3(BJ)": 2.37, "rev-vdW-DF2": 2.14, "RPBE": 1.04, "ωB97M-V": 2.37}, {"member": "α-AlF₃(11-20)", "note": "[surface] + 3 SiBr₄ → [vacancy] + AlBr₃ + 3 SiFBr₃. In r²SCAN+rVV10 the vacancy can heal by 0.9 eV.", "r²SCAN+rVV10": 3.3, "HSE06-D3(BJ)": 3.08, "rev-vdW-DF2": 2.81, "RPBE": 1.46, "ωB97M-V": 3.11}], "agreement": {"margin": 0.03, "all methods but RPBE": {"on_each_member's_sign": {"agree": 5, "disagree": 0}, "on_each_pair's_order": {"agree": 9, "disagree": 0, "too_close_to_tell": 1}}, "all methods": {"on_each_member's_sign": {"agree": 5, "disagree": 0}, "on_each_pair's_order": {"agree": 9, "disagree": 0, "too_close_to_tell": 1}}, "HSE06-D3(BJ) against r²SCAN+rVV10": {"on_each_member's_sign": {"agree": 5, "disagree": 0}, "on_each_pair's_order": {"agree": 9, "disagree": 0, "too_close_to_tell": 1}, "mean_difference": -0.258, "mean_absolute_difference_as_percent_of_the_mean_size": 6.9, "mean_absolute_difference_in_changes_between_members_as_percent_of_their_mean_size": 6.4}, "rev-vdW-DF2 against r²SCAN+rVV10": {"on_each_member's_sign": {"agree": 5, "disagree": 0}, "on_each_pair's_order": {"agree": 10, "disagree": 0}, "mean_difference": -0.532, "mean_absolute_difference_as_percent_of_the_mean_size": 14.2, "mean_absolute_difference_in_changes_between_members_as_percent_of_their_mean_size": 13.9}, "ωB97M-V against r²SCAN+rVV10": {"on_each_member's_sign": {"agree": 5, "disagree": 0}, "on_each_pair's_order": {"agree": 10, "disagree": 0}, "mean_difference": -0.186, "mean_absolute_difference_as_percent_of_the_mean_size": 5.0, "mean_absolute_difference_in_changes_between_members_as_percent_of_their_mean_size": 2.5}, "RPBE against r²SCAN+rVV10": {"on_each_member's_sign": {"agree": 5, "disagree": 0}, "on_each_pair's_order": {"agree": 10, "disagree": 0}, "mean_difference": -1.92, "mean_absolute_difference_as_percent_of_the_mean_size": 51.2, "mean_absolute_difference_in_changes_between_members_as_percent_of_their_mean_size": 34.1}}}]}